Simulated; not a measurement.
{"formula": "LaYCo17", "space_group": "R3m", "property": "orbital make-up of the electronic states", "method": {"name": "r²SCAN, with Löwdin's projections of the states", "program": "our DFT code", "known_error": "In our tests on 61 crystals, our DFT code and VASP agreed within 0.05 eV on a centre and 1 point on a share nine times in ten, but another choice of orbitals often changes a share by 10 to 60% of itself, and typically moves a centre by 0.1 eV, or by 0.3 for an early metal's d and 0.7 for a metal's p."}, "notes": ["Our DFT code projects the states on free atoms' orbitals, made orthogonal by Löwdin's method, and our own script averages over energy, so counts and shares are approximate.", "A shell's centre is the mean energy of the middle 80% of its filled states, over all its element's atoms, and its marks are the means around their 10% and 90% points. Its count includes its share of the bonds, so a formally empty shell has one too.", "Energies are from the Fermi level, and states are counted down to −12 eV, or −17 for La 5d and Y 4d. A shell may have gaps between its marks, so its centre is a mean and needn't be a level. Weight in a distant band can pull a mark far out, and the centre too.", "Densities of states are of both spins, and are converged to about 5%, except beside narrow peaks and in dips. Those at the Fermi level are averaged over about 0.1 eV, so beside a steep edge they take in its tail.", "The rest of the states lies in shells that aren't named, such as most elements' outer s, or in no orbital, as between the atoms. Most metals' empty p shells aren't projected on, so their neighbours' counts and shares take in part of that weight.", "The d shells of La and Y are wide enough to take in part of the neighbours' states, so their weight in the filled states and at the Fermi level can be too high.", "The f shell of La is empty in the free atom, so its count is mixed in from other states, and its weight in the filled states and at the Fermi level depends much on the projection.", "The remaining notes are on the crystal's structure and ground state.", "r²SCAN puts the magnetic metals Cr, Fe and Co too low in energy beside many of their compounds, so one that has been made can seem unstable, most of all where that element is among its competing phases.", "r²SCAN can give a metal moments that are too large, or that the real one lacks, and can choose the wrong order."], "values": {"filled_shells": {"La 5d": {"electrons_per_atom": 2.7, "centre_eV": -2.92, "lower_mark_eV": -5.5, "upper_mark_eV": -0.7}, "La 4f": {"electrons_per_atom": 0.2, "centre_eV": -1.99, "lower_mark_eV": -4.2, "upper_mark_eV": -0.4}, "Y 4d": {"electrons_per_atom": 2.3, "centre_eV": -2.73, "lower_mark_eV": -5.4, "upper_mark_eV": -0.6}, "Co 3d": {"electrons_per_atom": 7.7, "centre_eV": -2.87, "lower_mark_eV": -4.8, "upper_mark_eV": -1.0}}, "states_at_the_fermi_level_per_eV_per_atom": 0.91, "mean_states_per_eV_per_atom_in_ranges_from_the_fermi_level": {"−1.5 to 0 eV": 0.84, "−0.3 to 0 eV": 0.78, "0 to 0.3 eV": 1.08, "0 to 1.5 eV": 1.17}, "shares_at_the_fermi_level_percent": {"Co 3d": 83, "Y 4d": 3, "La 5d": 3, "La 4f": 1, "the rest": 10}, "states_at_the_fermi_level_per_eV_per_atom_of_its_element": {"La 5d": 0.46, "La 4f": 0.086, "Y 4d": 0.55, "Co 3d": 0.85}}, "structure": {"cell": {"a": 8.332, "c": 12.175}, "sites": [["La", "3a", 0, 0, -0.0001], ["Y", "3a", 0, 0, 0.3125], ["Co", "3a", 0, 0, 0.5592], ["Co", "3a", 0, 0, 0.7476], ["Co", "9b", 0.1644, 0.8356, 0.8328], ["Co", "9b", 0.1657, 0.8343, 0.486], ["Co", "9b", 0.1693, 0.8307, 0.1473], ["Co", "18c", 0.0478, 0.3805, 0.3209]], "relaxed_in": "r²SCAN", "starting_structure": "a guess, made by putting other elements into another crystal's structure, and relaxing or resizing it with learned potentials"}, "ground_state": {"method": "r²SCAN", "program": "our DFT code", "energy_above_hull_meV_per_atom": 20, "magnetic_order": "ferromagnetic"}, "notes_on_the_results": {"notes": ["Within 1.5 eV of the Fermi level the density of states, per eV and atom and averaged over about 0.1 eV, is highest (1.49) at +0.60 eV. It stays above half of that from −0.47 to +1.38 eV. Within 1.5 eV of the Fermi level it is lowest (0.59) at the upper end of that range."]}, "run_times": {"this_property": ["Our DFT code, r²SCAN single point with density of states (19 atoms, 6×6×6 k-mesh, 11×11×11 k-mesh for the density of states, spin-polarised): 3.6 min on 16 vCPUs (AMD EPYC)."]}}